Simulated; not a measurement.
{"formula": "La2CeNiPt2Sn3", "space_group": "Amm2", "property": "plasma frequency and Fermi velocity", "method": {"name": "r²SCAN", "program": "The DFT code and BoltzTraP2 26.3.1", "known_error": "In our tests on 28 metals, its plasma frequencies missed the measured ones by 13% in the median and were mostly too high, most of all in the magnets Fe and FeSn, at 1.7 and 2.6 times the measured."}, "notes": ["BoltzTraP2 interpolated the bands from 1586 irreducible k-points. The sums over the Fermi surface are at 300 K, without spin–orbit coupling. The plasma frequency is Drude's, unscreened. All electrons are taken to have one mean free path λ, which isn't calculated. Correlations that make electrons heavier are left out.", "These are the figures of the magnetic order that is given, and can change much with that order.", "Where Ce's 4f states lie at the Fermi level, their correlation can make the real velocity and plasma frequency far lower.", "The remaining notes are on the crystal's structure and ground state.", "r²SCAN leaves the 4f electron of trivalent Ce at the Fermi level, which can make an insulator a metal. A partly filled 4f shell has several states in r²SCAN, and a calculation can end in one that is up to 0.1 eV per atom above the lowest.", "r²SCAN can give a metal moments that are too large, or that the real one lacks, and can choose the wrong order."], "caution": "The crystal's structure or ground state is in some doubt; see the notes after the results.", "structure": {"cell": {"a": 4.092, "b": 13.288, "c": 7.66}, "sites": [["La", "4d", 0, 0.2068, 0], ["Ce", "2a", 0, 0, 0.3804], ["Ni", "2a", 0, 0, 0.7904], ["Pt", "4e", 0.5, 0.1637, 0.2952], ["Sn", "2b", 0.5, 0, 0.0322], ["Sn", "4e", 0.5, 0.1184, 0.6729]], "relaxed_in": "r²SCAN", "starting_structure": "a calculated one from the Open Quantum Materials Database"}, "values": {"plasma_frequency_eV": 2.19, "rms_fermi_velocity_1e5_m_per_s": 3.35, "resistivity_times_mean_free_path_1e-16_ohm_m2": 36.7, "lowest_plasma_frequency_eV": 1.8, "highest_plasma_frequency_eV": 2.71, "resistivity_times_mean_free_path_along_best_axis_1e-16_ohm_m2": 24.8, "resistivity_times_mean_free_path_along_worst_axis_1e-16_ohm_m2": 50.8}, "ground_state": {"method": "r²SCAN", "program": "dft", "energy_above_hull_meV_per_atom": 1, "magnetic_order": "antiferromagnetic", "kind_of_order_is_decided_in_this_method": false}, "notes_on_the_results": {"notes": ["The plasma frequency is 2.71 eV along a, 1.94 along c and 1.80 along b, with a root mean square of 2.19. On their own k-mesh, these sums have 0.38 states per eV and atom at the Fermi level.", "The resistivity times λ is 24.8 × 10⁻¹⁶ Ω m² along a, 46.1 along c and 50.8 along b, with a harmonic mean of 36.7.", "The remaining notes are on the crystal's structure and ground state.", "The magnetic order is undecided, since the lowest states are too close to rank with confidence.", "Spin–orbit coupling takes the ground state's density of states at the Fermi level from 0.42 to 0.12 per eV per atom."]}, "run_times": {"this_property": ["r²SCAN single point with band energies, 13 runs (18 atoms, 240 k-points, spin-polarised): from 2.7 min (bands at 102 k-points) to 17 min (bands at 320 k-points) on 16 vCPUs, summing to 2.4 h.", "BoltzTraP2, band interpolation and Boltzmann transport, 5 runs (18 atoms, 16 bands): from 3 s (38 irreducible k-points) to 18 s (1,586 irreducible k-points) on 4 vCPUs (AMD EPYC), summing to 32 s.", "Together these used 38 vCPU-hours."]}}